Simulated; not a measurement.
{"formula": "CaLaAl2", "space_group": "Amm2", "property": "electric field gradients and quadrupole couplings", "method": {"name": "r²SCAN", "program": "dft", "known_error": "In our tests on 74 crystals, 83 quadrupole couplings of various elements lay typically 10% from the measured ones, and within 25% four times in five, though small ones can be far off."}, "notes": ["The gradients are for atoms at rest. Vzz is the tensor's principal value of largest size. A coupling is the size of eQVzz/h, for the isotope's tabulated quadrupole moment Q (Stone, IAEA, INDC(NDS)-0833, 2021). A site's number counts its element's sites in the structure's order."], "caution": "Some of these results are doubtful; see the notes after them.", "structure": {"cell": {"a": 4.39, "b": 4.614, "c": 11.593}, "sites": [["Ca", "2a", 0, 0, 0], ["La", "2b", 0.5, 0, 0.2806], ["Al", "2a", 0, 0, 0.7047], ["Al", "2b", 0.5, 0, 0.5739]], "relaxed_in": "r²SCAN", "starting_structure": "a calculated one from the Alexandria database"}, "values": {"sites": {"Ca": {"Vzz_1e21_V_per_m2": -0.52, "asymmetry": 0.94, "isotope": "43Ca", "quadrupole_coupling_size_MHz": 0.514, "highest_NQR_line_MHz": 0.1}, "La": {"Vzz_1e21_V_per_m2": 1.31, "asymmetry": 0.41, "isotope": "139La", "quadrupole_coupling_size_MHz": 6.52, "highest_NQR_line_MHz": 1.37}, "Al1": {"Vzz_1e21_V_per_m2": 0.93, "asymmetry": 0.0, "Vzz_axis": "along c", "isotope": "27Al", "quadrupole_coupling_size_MHz": 3.28, "highest_NQR_line_MHz": 0.984}, "Al2": {"Vzz_1e21_V_per_m2": -1.25, "asymmetry": 0.76, "Vzz_axis": "along c", "isotope": "27Al", "quadrupole_coupling_size_MHz": 4.44, "highest_NQR_line_MHz": 1.22}}}, "ground_state": {"method": "r²SCAN", "program": "dft", "energy_above_hull_meV_per_atom": 75, "magnetic_order": "none"}, "notes_on_the_results": {"notes": ["By Löwdin's projections, Al1's p orbital along the axis of Vzz holds 0.88 electrons, and the two across it 0.82 each on average; Al2's p orbital along the axis of Vzz holds 0.90 electrons, and the two across it 0.81 each on average. These counts move charge from anions to cations, so they compare only between sites with like neighbours, and to about 0.03 electron. In our tests an imbalance of under 0.2 electron followed the gradient poorly.", "At Ca and La, a coarser mesh of k-points may change the gradient by up to a quarter, or by 0.04 × 10²¹ V/m² where it is small.", "Where the asymmetry is near 1, Vzz's sign and axis say little.", "The remaining notes are on the crystal's structure and ground state.", "The crystal's relaxation moved far from the starting structure."]}, "run_times": {"this_property": ["r²SCAN single point with electric field gradients, 2 runs (4 atoms): 13 s (3,456 k-points) and 35 s (8,640 k-points) on 16 vCPUs (AMD EPYC).", "r²SCAN single point (4 atoms, 1,760 k-points): 28 s on 4 vCPUs (AMD EPYC).", "Together these used 15 vCPU-minutes."]}}